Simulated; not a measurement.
{"formula": "CaS", "space_group": "Fm-3m", "property": "the optical frequencies, with the atoms that move in each", "method": {"name": "lattice dynamics at Γ, starting from the crystal as relaxed in optB86b-vdW", "program": "VASP 6.6.1", "run_in": "optB86b-vdW", "as_run": ["VASP calculated the vibrations at Γ from displacements in optB86b-vdW, for the relaxed crystal."], "in_general": "The harmonic frequencies at the zone centre of the primitive cell are calculated in the ground state's own method and magnetic order, for a metal or an insulator. They leave out the longitudinal shift, anharmonicity and the rest of the zone, so they can't show that a crystal is stable. Against 15 or more crystals' measurements, r²SCAN's and HSE06's highest frequency was typically 2 or 3% off, more if soft. Our DFT code gives the force constants, or VASP the forces on displaced atoms, from which our own scripts take them. The scripts impose the crystal's symmetry and the acoustic sum rule, and find the modes."}, "notes": ["VASP calculated the vibrations at Γ from displacements in optB86b-vdW, for the relaxed crystal."], "values": {"lowest_optical_vibration_at_Γ_in_cm⁻¹": 232, "highest_vibration_at_Γ_without_the_longitudinal_shift_in_cm⁻¹": 232}, "structure": {"cell": {"a": 5.656}, "sites": [["Ca", "4a", 0, 0, 0], ["S", "4b", 0.5, 0.5, 0.5]], "relaxed_in": "optB86b-vdW", "starting_structure": "a measured one from the Crystallography Open Database"}, "notes_on_the_results": {"notes": ["Optical vibrations at Γ in cm⁻¹: 232 (×3). Its kinetic energy is 56% S and 44% Ca. In a polar crystal these are the transverse frequencies.", "Each element's frequency in cm⁻¹, if one of its atoms moved in every primitive cell, all in step, with the other atoms held, as a root mean square over sites and directions: Ca 155 and S 173. That leaves out the forces between an atom and its own copies, the nearest 4.0 Å away, so an atom that moved alone could be far faster. The root mean square of all the frequencies at Γ, with the three acoustic ones as zero, is 164 cm⁻¹."]}, "run_times": {"this_calculation": ["VASP, optB86b-vdW forces in one displaced cell for Γ phonons, 2 runs (2 atoms, 6×6×6 k-mesh): 18 s each on 16 vCPUs (AMD EPYC)."]}}